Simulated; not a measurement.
{"formula": "Ce7RhBr12", "space_group": "R-3", "property": "a calculation that gave no result", "of": {"calculation": "relaxation and ground state"}, "method": {"name": "r²SCAN+U (U = 1 eV on Ce)", "program": "dft"}, "structure": {"cell": {"a": 15.421, "c": 10.094}, "sites": [["Ce", "3a", 0, 0, 0], ["Ce", "18f", 0.042, 0.1645, 0.3346], ["Rh", "3b", 0, 0, 0.5], ["Br", "18f", 0.0276, 0.5857, 0.1609], ["Br", "18f", 0.0482, 0.1852, 0.8434]], "relaxed_in": null, "starting_structure": "a calculated one from the Alexandria database"}, "notes_on_the_results": {"notes": ["It was stopped before it finished."]}, "run_times": {"relaxation_and_ground_state": ["The learned potential PET-MAD, first guess at the structure, which DFT may not use (20 atoms): 14 s on 4 vCPUs (AMD EPYC).", "r²SCAN+U single point, with its SCF unconverged, 6 runs (20 atoms, spin-polarised): from 3.1 min (3×3×3 k-mesh) to 23 min (3×3×3 k-mesh, light settings) on 16 vCPUs (Intel Xeon), summing to 54 min.", "r²SCAN+U single point, with its SCF unconverged (40 atoms, 80 k-points, spin-polarised): 43 min on 32 vCPUs (Intel Xeon).", "r²SCAN+U single point, 47 runs: from 85 s (40 atoms, 18 k-points, spin-polarised, light settings) to 37 min (20 atoms, 3×3×3 k-mesh, spin-polarised, light settings) on 16 vCPUs, summing to 7.1 h.", "r²SCAN+U single point (20 atoms, 3×3×3 k-mesh, light settings): 10 min on 4 vCPUs (Intel Xeon).", "r²SCAN+U single point (40 atoms, 80 k-points, spin-polarised): 2.7 h on 32 vCPUs (Intel Xeon).", "r²SCAN+U search for the lowest filling of the orbitals, 2 runs (20 atoms, spin-polarised, light settings): 14 min (4 k-points) and 23 min (8 k-points) on 4 vCPUs (Intel Xeon).", "r²SCAN+U relaxation, with its SCF unconverged, 10 runs (spin-polarised): from 13 min to 72 min (both of those: 20 atoms, 160 k-points) on 16 vCPUs, summing to 4.4 h.", "r²SCAN+U relaxation, 3 runs (20 atoms, spin-polarised): from 14 min (4×4×4 k-mesh, 7 steps) to 50 min (4×4×4 k-mesh, 8 steps) on 16 vCPUs, summing to 79 min.", "r²SCAN+U relaxation, 7 runs (20 atoms, spin-polarised): from 26 min (162 k-points, 4 steps) to 2.8 h (4×4×4 k-mesh, 16 steps) on 32 vCPUs (Intel Xeon), summing to 15 h.", "r²SCAN+U relaxation, unfinished (40 atoms, 32 k-points, spin-polarised): 5.0 h on 32 vCPUs (Intel Xeon).", "Together these used 961 vCPU-hours."]}}